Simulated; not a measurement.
{"formula": "Li2Fe2NpO6", "space_group": "C2/m", "property": "Bader charges", "method": {"name": "r²SCAN+U (U = 2.5 eV on Fe and 1 eV on Np), with Bader's analysis of the density", "program": "our DFT code", "known_error": "In our tests on over 100 crystals, our DFT code's and VASP's mean charges of an element differed by 0.01 e in the median, and by about 0.3 e at most, in perchlorates, where our DFT code's match a calculation with all the electrons."}, "notes": ["A Bader charge is not an oxidation state: in a salt it's usually smaller, and in an alloy it also counts how the atoms share the space.", "Our own script averages the atoms' charges, and gives any maximum of the density on a bond between two like atoms of a non-metal or metalloid to those atoms.", "The values leave out spin–orbit coupling.", "The remaining notes are on the crystal's structure and ground state.", "The ground state's moments on neptunium are the spins alone, without the orbital moments that spin–orbit coupling brings. The real moments on neptunium, and their order, may be quite different, or they may vanish.", "In our tests on oxides, the gap in r²SCAN with a U missed measured ones by 0.5 eV on average, and was about as often too wide as too narrow.", "r²SCAN+U can choose the wrong magnetic order, or give one to a crystal that really has none."], "values": {"mean_charges_e": {"Li": 0.9, "Fe": 1.5, "Np": 2.74, "O": -1.26}, "mean_basin_volumes_Å3": {"Li": 3.0, "Fe": 9.5, "Np": 13.9, "O": 14.1}}, "structure": {"cell": {"a": 5.741, "b": 8.767, "c": 5.496, "beta": 116.43}, "sites": [["Li", "4g", 0, 0.3455, 0], ["Fe", "4h", 0, 0.1792, 0.5], ["Np", "2a", 0, 0, 0], ["O", "4i", 0.2217, 0, 0.7817], ["O", "8j", 0.2161, 0.1767, 0.2476]], "relaxed_in": "r²SCAN+U (U = 2.5 eV on Fe and 1 eV on Np)", "starting_structure": "a calculated one from the Alexandria database"}, "ground_state": {"method": "r²SCAN+U", "program": "our DFT code", "energy_above_hull_meV_per_atom": 188, "magnetic_order": "antiferromagnetic"}, "run_times": {"this_property": ["Our DFT code, r²SCAN+U single point with Bader charges (22 atoms, 168 k-points, spin-polarised): 49 s on 16 vCPUs (Intel Xeon)."]}}